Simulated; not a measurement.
{"title": "H₂(g) → H* + H*, at an adatom and the nearest rest atom (bare Al and bare N) on AlN(000-1)-2×2 with Al adatoms", "sort": "dissociative adsorption", "process": "epitaxy on AlN from the vapour, or its doping, pretreatment or contamination", "equation": "H₂(g) → H* + H*", "surface": "AlN(000-1)-2×2 with Al adatoms: the face that ends in N, with one adatom over a hollow and one rest atom in each 2×2 unit. It is clean. The site is an adatom and the nearest rest atom (Al and N), which are bare. In the equation, * marks a group on the surface.", "molecules": ["hydrogen"], "series": [{"series": "dissociative adsorption, as the face changes (reaction: H₂(g) → H* + H*; crystal: AlN; cover of the other sites: none)", "what_changes": "the face", "here": "(000-1)-2×2 with metal adatoms, at an adatom and the nearest rest atom (bare Al and bare N)"}, {"series": "dissociative adsorption, as the crystal changes (reaction: H₂(g) → H* + H*; face: (000-1)-2×2 with metal adatoms; cover of the other sites: none; site: an adatom and the nearest rest atom)", "what_changes": "the crystal", "here": "AlN, at an adatom and the nearest rest atom (bare Al and bare N)"}, {"series": "dissociative adsorption, as the reaction changes (crystal: AlN; face: (000-1)-2×2 with metal adatoms; cover of the other sites: none; at an adatom and the nearest rest atom (bare Al and bare N))", "what_changes": "the reaction", "here": "H₂(g) → H* + H*"}], "method": {"slab": "The slab has 8 atomic layers, and was built at the bulk's r²SCAN+rVV10 lattice constants. Its lowest two layers are held, as is the underside's ending of H on three dangling bonds in four and NH₃ on the fourth. The top's reconstruction and cover were chosen, and weren't tested against others. For this record DFT relaxed all but the 45 held atoms of the slab's 120 (Al₅₁N₅₁H₁₈), in a periodic cell of 10.75 by 10.75 Å at 120° (1.00 nm²) that is 27.5 Å high.", "dft": "Plane-wave PAW DFT in our DFT code, with a cutoff of 510 eV (around which the plane waves fade out), a 2×2 mesh of k-points shifted from Γ by 0.5 and 0.5 of a step, Gaussian smearing of 0.02 eV and a dipole correction. Each gas is one molecule in a box, at the same cutoff. Structures were converged on r²SCAN+rVV10's own forces, to 0.03 eV/Å unless a doubt says otherwise, by our optimiser, in which a learned potential only chooses the next point. Each energy is then a single point with a search for lower electronic states, magnetic ones included. The values in HSE06-D3(BJ), rev-vdW-DF2, RPBE and ωB97M-V are such single points on r²SCAN+rVV10's structures, and not those methods' own minima or saddles. RPBE has no dispersion term, so can put a state that dispersion binds, as it does a large adsorbed molecule, far too high.", "search": "Paths were searched with the potential PET-MAD (PET-MAD-S 1.6, learned from r²SCAN without spin), with D3(BJ) added. From 2 choices of reacting atoms it relaxed 94 poses with the bonds half made, tried to climb from 1 of them to saddles, and drove the bonds from 10 other starts, and found 11 paths, repeats included. The choices were of these sorts: H goes to the Al adatom and H to the N rest atom; H goes to the N rest atom and H to the Al adatom. 2 of the lowest paths were then tried in DFT. The record gives one that runs downhill from the gas if there is one, and otherwise the lowest, preferring those without side reactions. Each saddle has a negative curvature in DFT, and was followed down on both sides. A lower path, or another reaction altogether, may exist. Any barrier between the gas and the path's start wasn't searched for in DFT.", "zero_point_terms": "They are harmonic, from the vibrations of 10 atoms at and around the reacting bonds, with all the others held. Each is for r²SCAN+rVV10's own states, and needn't suit a method whose value is between others.", "warnings": "The optimiser's points go through the program's interface for dynamics, which can warn of a trajectory's energy whenever the search jumps to an unrelated structure. A real change of electronic state at a given structure shows against its single point, and is then listed as a doubt."}, "known_errors": ["This sort of step missed our check against measurements. Against 3 measured activation energies of hydrides' and HCl's sticking on Si(001) and Ge(001), with zero-point terms added and the lowest of our mechanisms for each, r²SCAN+rVV10 was off by 0.33 eV on average (98% of their mean size), and too low in each. On the same structures the error was 0.26 eV (77%) in HSE06-D3(BJ), 0.21 eV (62%) in rev-vdW-DF2, 0.19 eV (57%) in RPBE. An apparent activation energy of sticking is only a rough measure of the saddle's energy from the gas.", "In 94 random steps of this kind, a second search with two to four times the tries found a path more than 0.1 eV lower, or one with no barrier, in 6, where barriers averaged 1.0 eV. Six slower ones hadn't ended, and neither search can find a mechanism that wasn't among its routes.", "On our structures, mostly of non-metals, VASP's single points repeated 133 of r²SCAN+rVV10's barriers to 0.008 eV on average (1% of their mean size), and 159 reaction energies to 0.012 eV (1%). A finer k-mesh moved such values by under 0.01 eV on average (under 1%), and by 0.17 eV at most.", "Energies are electronic ones, extrapolated to no smearing, with no zero-point, thermal or entropy terms and no spin–orbit coupling. They hold for this slab and coverage, and the slab's size wasn't varied for this case."], "reacting_bonds": {"site_and_mechanism": "H goes to the Al adatom and H to the N rest atom", "bonds_to_form": ["H121–Al119", "H122–N4"], "bonds_to_break": ["H121–H122"]}, "outcome": "One saddle was found on the path.", "values": [{"quantity": "barrier", "definition": "The energy of the saddle less that of the adsorbed complex. The path itself starts 0.09 eV above the latter, and no barrier between those two was calculated.", "eV": {"r²SCAN+rVV10": 0.39, "HSE06-D3(BJ)": 0.38, "rev-vdW-DF2": 0.31, "RPBE": 0.4, "ωB97M-V": 0.58}, "agreement": "The slab's 4 methods with dispersion span 0.27 eV, or 69% of r²SCAN+rVV10's value.", "zero_point_term_to_add_eV": {"r²SCAN+rVV10": -0.03}}, {"quantity": "saddle's energy from the gas", "definition": "The energy of the saddle less that of the reactants apart. It's negative where the saddle lies below the gas's level.", "eV": {"r²SCAN+rVV10": 0.19, "HSE06-D3(BJ)": 0.13, "rev-vdW-DF2": 0.19, "RPBE": 0.36, "ωB97M-V": 0.36}, "agreement": "The slab's 4 methods with dispersion agree on the sign, and span 0.23 eV, or 121% of r²SCAN+rVV10's value. RPBE, without dispersion, has the same sign as r²SCAN+rVV10.", "zero_point_term_to_add_eV": {"r²SCAN+rVV10": 0.06}}, {"quantity": "reverse barrier", "definition": "The energy of the saddle less that of the path's end.", "eV": {"r²SCAN+rVV10": 2.76, "HSE06-D3(BJ)": 2.86, "rev-vdW-DF2": 2.59, "RPBE": 2.7, "ωB97M-V": 3.07}, "agreement": "The slab's 4 methods with dispersion span 0.48 eV, or 17% of r²SCAN+rVV10's value.", "zero_point_term_to_add_eV": {"r²SCAN+rVV10": -0.15}}, {"quantity": "adsorption energy", "definition": "The energy of the adsorbed complex less that of the reactants apart. It's negative where the gas binds, before it reacts. Only places near the reacting sites were searched.", "eV": {"r²SCAN+rVV10": -0.2, "HSE06-D3(BJ)": -0.25, "rev-vdW-DF2": -0.12, "RPBE": -0.04, "ωB97M-V": -0.22}, "agreement": "The slab's 4 methods with dispersion agree on the sign, and span 0.13 eV, or 65% of r²SCAN+rVV10's value. RPBE, without dispersion, has the same sign as r²SCAN+rVV10.", "zero_point_term_to_add_eV": {"r²SCAN+rVV10": 0.1}}, {"quantity": "reaction energy", "definition": "The energy of the path's end less that of the reactants apart. It's negative where the step releases energy. The product is the minimum in which this path ends, and may not be the lowest.", "eV": {"r²SCAN+rVV10": -2.57, "HSE06-D3(BJ)": -2.73, "rev-vdW-DF2": -2.39, "RPBE": -2.34, "ωB97M-V": -2.71}, "agreement": "The slab's 4 methods with dispersion agree on the sign, and span 0.34 eV, or 13% of r²SCAN+rVV10's value. RPBE, without dispersion, has the same sign as r²SCAN+rVV10.", "zero_point_term_to_add_eV": {"r²SCAN+rVV10": 0.22}}], "rate_constants": {"about": "log₁₀ of rates in s⁻¹ over one saddle at one site, by harmonic transition-state theory. Each takes its method's energies, and r²SCAN+rVV10's quantum vibrations of the atoms that the zero-point terms cover, with those under 50 cm⁻¹ raised to that. The spread is that of the methods with dispersion. It isn't the whole error, since tunnelling, other paths, anharmonic motion and the other atoms' entropy are left out. None is given where a barrier is too low for the theory, or from a molecule that the method binds by under 3kT. They haven't been checked against measurements, and aren't rates of growth or etching.", "tables": [{"of": "From the gas over the saddle. It's for a free site and an ideal gas at 1 Torr, and holds while adsorbed molecules mostly desorb again. None is given where they would mostly fill the site.", "rates": [{"celsius": 1100, "log10_per_second": {"r²SCAN+rVV10": 3.0, "HSE06-D3(BJ)": 3.2, "rev-vdW-DF2": 3.0, "RPBE": 2.3, "ωB97M-V": 2.4}, "spread_in_decades": 0.8}, {"celsius": 1350, "log10_per_second": {"r²SCAN+rVV10": 3.1, "HSE06-D3(BJ)": 3.3, "rev-vdW-DF2": 3.1, "RPBE": 2.6, "ωB97M-V": 2.6}, "spread_in_decades": 0.7}, {"celsius": 1600, "log10_per_second": {"r²SCAN+rVV10": 3.3, "HSE06-D3(BJ)": 3.4, "rev-vdW-DF2": 3.3, "RPBE": 2.8, "ωB97M-V": 2.8}, "spread_in_decades": 0.6}]}, {"of": "Backwards from the path's end over the saddle.", "rates": [{"celsius": 1100, "log10_per_second": {"r²SCAN+rVV10": 3.4, "HSE06-D3(BJ)": 3.1, "rev-vdW-DF2": 4.1, "RPBE": 3.7, "ωB97M-V": 2.3}, "spread_in_decades": 1.8}, {"celsius": 1350, "log10_per_second": {"r²SCAN+rVV10": 5.0, "HSE06-D3(BJ)": 4.7, "rev-vdW-DF2": 5.5, "RPBE": 5.2, "ωB97M-V": 4.0}, "spread_in_decades": 1.5}, {"celsius": 1600, "log10_per_second": {"r²SCAN+rVV10": 6.1, "HSE06-D3(BJ)": 5.8, "rev-vdW-DF2": 6.5, "RPBE": 6.2, "ωB97M-V": 5.3}, "spread_in_decades": 1.2}]}]}, "states": {"about": "All of these are r²SCAN+rVV10's, unless a key names another method. An atom's number is its place in the cell, and a bonded neighbour is any atom within about 1.3 times the sum of the covalent radii, which at a saddle can be a mere contact. Energies count from the surface before the step, with any arriving gas far away. An imaginary wavenumber is from DFT's curvature along a direction that the optimiser's model gave, so its size is a lower limit. Stiff vibrations are the harmonic ones above 1300 cm⁻¹, of the atoms around the reacting bonds alone. A slab's gap and edges are those of the whole thin slab at its k-points, surface states and underside included, so they aren't the material's own. Those points omit Γ, so they can overstate even the slab's gap, and serve only to compare states. Where a molecule has no bound empty level, its LUMO is a state of its box. The dipole is the whole cell's, and is positive where its positive end is on top.", "in_order": [{"state": "the surface before the step", "is": "a minimum", "bonded_neighbours_Å": {"N4": "Al16 1.78, Al18 1.78, Al13 1.78", "Al119": "N10 1.86, N5 1.86, N8 1.86"}, "bader_charges_e": {"N4": -2.45, "Al119": 2.3}, "gap_eV": {"r²SCAN+rVV10": 1.77, "HSE06-D3(BJ)": 2.37}, "band_edges_from_the_vacuum_eV": {"r²SCAN+rVV10": {"highest_filled": -4.38, "lowest_empty": -2.61}, "HSE06-D3(BJ)": {"highest_filled": -4.71, "lowest_empty": -2.34}}, "dipole_e_Å": 0.97}, {"state": "the arriving gas", "is": "a molecule of H₂", "lengths_Å": {"H121–H122": 0.74}, "stiff_vibrations_per_cm": [4431], "bonded_neighbours_Å": {"H121": "H122 0.74", "H122": "H121 0.74"}, "bader_charges_e": {"H121": 0.0, "H122": 0.0}, "homo_lumo_gap_eV": {"r²SCAN+rVV10": 10.91, "HSE06-D3(BJ)": 11.48}}, {"state": "the adsorbed complex", "is": "a minimum off the path, the lowest that was found with the gas whole, which may lie at another site", "energy_eV": -0.2, "lengths_Å": {"H121–H122": 0.76, "H122–Al119": 2.1, "H121–Al119": 2.13}, "stiff_vibrations_per_cm": [4168], "bonded_neighbours_Å": {"Al119": "N5 1.85, N10 1.85, N8 1.85", "H121": "H122 0.76", "H122": "H121 0.76"}, "bader_charges_e": {"Al119": 2.42, "H121": -0.02, "H122": 0.0, "sum over the atoms from the gas": -0.02}, "gap_eV": {"r²SCAN+rVV10": 1.76, "HSE06-D3(BJ)": 2.38}, "dipole_e_Å": 1.18}, {"state": "the path's start", "is": "a minimum", "energy_eV": -0.11, "lengths_Å": {"H121–Al119": 2.76, "H122–N4": 2.8, "H121–H122": 0.75}}, {"state": "the saddle", "is": "a saddle", "energy_eV": 0.19, "lengths_Å": {"H121–Al119": 2.05, "H122–N4": 1.56, "H121–H122": 0.94}, "angles_deg": {"H122–H121–Al119": 109, "H121–H122–N4": 164}, "imaginary_wavenumber_per_cm": 827, "stiff_vibrations_per_cm": [1379, 1662], "bonded_neighbours_Å": {"N4": "Al18 1.82, Al13 1.83, Al16 1.83", "Al119": "N5 1.88, N8 1.88, N10 1.96", "H121": "H122 0.94", "H122": "H121 0.94"}, "bader_charges_e": {"N4": -2.27, "Al119": 2.32, "H121": -0.45, "H122": 0.27, "sum over the atoms from the gas": -0.18}, "gap_eV": {"r²SCAN+rVV10": 1.84, "HSE06-D3(BJ)": 2.46}, "dipole_e_Å": 0.85}, {"state": "the path's end", "is": "a minimum", "energy_eV": -2.57, "lengths_Å": {"H121–Al119": 1.58, "H122–N4": 1.02, "H121–H122": 3.95}, "stiff_vibrations_per_cm": [1919, 3451], "bonded_neighbours_Å": {"N4": "H122 1.02, Al16 1.86, Al13 1.86, Al18 1.89", "Al119": "H121 1.58, N10 1.96, N5 1.99, N8 1.99", "H121": "Al119 1.58", "H122": "N4 1.02"}, "bader_charges_e": {"N4": -2.06, "Al119": 2.42, "H121": -0.77, "H122": 0.36, "sum over the atoms from the gas": -0.4}, "gap_eV": {"r²SCAN+rVV10": 1.77, "HSE06-D3(BJ)": 2.44}, "dipole_e_Å": 0.6}]}, "structures": {"about": "Positions in Å of the reacting groups and the atoms that hold them, with the vacuum along +z. The slab is periodic in its plane, so two bonded atoms may be printed a cell apart. The minima and saddles are r²SCAN+rVV10's.", "the path's start": "N4 4.48 1.56 16.26; N5 1.85 3.21 16.42; N8 4.36 4.65 16.42; N10 1.86 6.09 16.44; Al13 3.64 0.10 15.68; Al16 6.16 1.55 15.68; Al18 3.64 3.01 15.66; Al119 2.70 4.64 17.25; H121 3.59 3.08 19.34; H122 3.81 2.70 18.73", "the saddle": "N4 4.44 1.62 16.34; N5 1.86 3.19 16.34; N8 4.38 4.64 16.34; N10 1.89 6.04 16.50; Al13 3.63 0.11 15.71; Al16 6.16 1.56 15.71; Al18 3.62 3.05 15.56; Al119 2.78 4.50 17.32; H121 3.68 2.94 18.29; H122 4.03 2.33 17.66", "the path's end": "N4 4.47 1.57 16.26; N5 1.86 3.21 16.43; N8 4.36 4.65 16.43; N10 1.86 6.09 16.43; Al13 3.60 0.04 15.65; Al16 6.22 1.56 15.65; Al18 3.57 3.12 15.66; Al119 2.68 4.67 17.51; H121 2.70 4.63 19.09; H122 4.46 1.58 17.28"}, "run_times": ["relaxations with the learned potential PET-MAD and D3(BJ) (120 atoms): 26 s on 8 vCPUs (Intel Xeon).", "search for the step's paths with the learned potential PET-MAD and D3(BJ) (122 atoms): 603 s on 16 vCPUs (AMD EPYC).", "r²SCAN+rVV10 relaxation in our DFT code, with the learned potential PET-MAD choosing the steps, 3 runs (120 to 122 atoms): 33 to 126 s each on 16 vCPUs (AMD EPYC, Intel Xeon).", "r²SCAN+rVV10 single point in our DFT code, with a search for lower electronic states, 6 runs (120 to 122 atoms): 56 to 193 s each on 16 vCPUs (AMD EPYC, Intel Xeon).", "r²SCAN+rVV10 relaxation of a molecule in our DFT code, with the learned potential PET-MAD choosing the steps (2 atoms): 15 s on 8 vCPUs (AMD EPYC).", "r²SCAN+rVV10 single point of a molecule in our DFT code, with a search for lower electronic states (2 atoms): 18 s on 8 vCPUs (AMD EPYC).", "r²SCAN+rVV10 search for saddles and their ends in our DFT code, with the learned potential PET-MAD choosing the steps (122 atoms): 528 s on 16 vCPUs (AMD EPYC).", "rev-vdW-DF2 single point of a molecule in our DFT code, with a search for lower electronic states (2 atoms): 9 s on 8 vCPUs (AMD EPYC).", "RPBE single point of a molecule in our DFT code, with a search for lower electronic states (2 atoms): 6 s on 8 vCPUs (AMD EPYC).", "HSE06-D3(BJ) single point of a molecule in our DFT code, with a search for lower electronic states (2 atoms): 9 s on 8 vCPUs (AMD EPYC).", "ωB97M-V single point of a molecule in our DFT code, with a search for lower electronic states (2 atoms): 22 s on 8 vCPUs (AMD EPYC).", "rev-vdW-DF2 single point in our DFT code, with a search for lower electronic states (120 atoms): 41 s on 16 vCPUs (AMD EPYC).", "RPBE single point in our DFT code, with a search for lower electronic states (120 atoms): 44 s on 16 vCPUs (AMD EPYC).", "HSE06-D3(BJ) single point in our DFT code, with a search for lower electronic states (120 atoms): 15 s on one H200.", "ωB97M-V single point in our DFT code, with a search for lower electronic states (120 atoms): 41 s on one H200.", "rev-vdW-DF2 single points on 3 structures in our DFT code, with a search for lower electronic states (122 atoms): 197 s on 16 vCPUs (Intel Xeon).", "RPBE single points on 3 structures in our DFT code, with a search for lower electronic states (122 atoms): 127 s on 16 vCPUs (AMD EPYC).", "HSE06-D3(BJ) single points on 3 structures in our DFT code, with a search for lower electronic states (122 atoms): 2,158 s on 16 vCPUs (Intel Xeon).", "ωB97M-V single points on 3 structures in our DFT code, with a search for lower electronic states (122 atoms): 4,862 s on 16 vCPUs (Intel Xeon).", "r²SCAN+rVV10 force constants by finite differences in our DFT code, 4 runs (120 to 122 atoms): 282 to 987 s each on 16 vCPUs (AMD EPYC, Intel Xeon).", "r²SCAN+rVV10 force constants by finite differences in our DFT code (2 atoms): 22 s on 8 vCPUs (AMD EPYC)."]}